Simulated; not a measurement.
{"material": "amorphous La₀.₆Zr₀.₄O₁.₄₆N₀.₁₆ on GaN", "family": "amorphous insulators on GaN and silicon carbide", "design": {"channel": "GaN", "host": "La", "guest": "Zr", "share": 0.4, "nitrogen": 0.1}, "what": "one periodic stack of amorphous La₀.₆Zr₀.₄O₁.₄₆N₀.₁₆ and GaN(0001), with two interfaces", "formula": "Ga120La23Zr15H18N127O63", "method": "Quenched from the melt with the learned potential PET-MAD, and partly relaxed in r²SCAN with the channel's inner planes held. The barriers use this stack's line-up, HSE06 edges for the channel, and dielectric-dependent PBE0 edges for the vibrating glass. The channel is two mirrored halves, whose backs are capped with hydrogen and face each other across a gap.", "check_against_measurements": {"summary": "Barriers for holes were compared with 18 photoemission values from three groups, mostly of simple oxides on GaN. A change of insulator within one group's values was 0.63 eV off, against 1.03 eV for predicting no change, but among the metal oxides alone it was hardly better than predicting no change. Barriers for electrons failed the same check (1.6 eV off, no better than no change), and oxynitrides, the interface's own dipole and the other properties are unchecked.", "properties": {"barrier for holes": {"bar": "missed, with an error in a change of 0.63 eV, where 0.5 was allowed and predicting no change gives 1.03", "least_change_taken_as_resolved": "0.65 eV"}}, "failed": {"barrier for electrons": "an error in a change of 1.63 eV, against a bar of 0.50 and 1.60 for predicting no change"}}, "known_limit": "Against 12 measured cases on GaN and SiC, ten of this method's conduction edges were within about 0.8 eV, as often high as low. MgO's was about 3 eV too low, and that of an oxide of Al and Ti 1.5 eV too high. So a change in the barrier for electrons between insulators was no better than predicting none.", "caveats": ["By our own rule, a cell is partly crystallised if its cations' strongest Bragg peak is over half a perfect crystal's. Glassy ones have 0.15 to 0.4 of it, and some lie between.", "The hybrid's gaps of these glasses can miss those of real films by about 2 eV either way. Silica's is 9.9 eV against a measured 8.9 (Afanas'ev and Stesmans, 2000), and MgO's barriers on GaN are 2.3 eV for holes and 0.1 for electrons, against a measured 1.2 and 2.8 (Supardan and colleagues, 2019)."], "against_photoemission": "This very pair wasn't compared. In the check's La₂O₃ on GaN, the barrier for holes is 0.97 eV below one group's measured value. Nitrogen moves the valence edge, and this design may miss by another amount.", "quench_ps": 13.8, "partly_crystallised": false, "strongest_bragg_peak_of_the_cations": 0.45, "barriers_ev": {"electrons": 1.139, "holes": 0.325}, "r2scan_gap_at_one_k_point_ev": 1.893, "largest_force_left_ev_angstrom": 0.104, "structure_from_learned_potential": {"lattice_angstrom": [[9.567, 5.524, 0.0], [-9.567, 5.524, 0.0], [0.0, 0.0, 46.596]], "sites_fractional": [["Ga", 0.9934, 0.5, 0.6026], ["Ga", 0.1682, 0.8333, 0.6047], ["Ga", 0.9938, 0.9954, 0.6018], ["Ga", 0.1657, 0.333, 0.603], ["Ga", 0.3339, 0.6631, 0.6], ["Ga", 0.3278, 0.165, 0.6016], ["Ga", 0.5107, 0.5087, 0.6026], ["Ga", 0.6687, 0.8415, 0.5984], ["Ga", 0.5006, 0.9999, 0.6019], ["Ga", 0.6584, 0.3246, 0.6007], ["Ga", 0.8382, 0.6695, 0.6041], ["Ga", 0.8361, 0.1718, 0.6031], ["N", 0.1645, 0.6658, 0.5894], ["N", 0.3325, 0.9994, 0.5892], ["N", 0.1614, 0.1654, 0.5886], ["N", 0.3361, 0.4961, 0.5891], ["N", 0.4974, 0.8332, 0.5872], ["N", 0.4954, 0.3339, 0.5888], ["N", 0.6743, 0.6738, 0.588], ["N", 0.8367, 0.0077, 0.5871], ["N", 0.6665, 0.1636, 0.5879], ["N", 0.8259, 0.4979, 0.5886], ["N", 0.0037, 0.8325, 0.5892], ["N", 0.0027, 0.338, 0.589], ["Ga", 0.1658, 0.6668, 0.5469], ["Ga", 0.3328, 0.9993, 0.5468], ["Ga", 0.1657, 0.1667, 0.5466], ["Ga", 0.3336, 0.4986, 0.5466], ["Ga", 0.4995, 0.8337, 0.5456], ["Ga", 0.4992, 0.3335, 0.5465], ["Ga", 0.6681, 0.6671, 0.5462], ["Ga", 0.8347, 0.0021, 0.5458], ["Ga", 0.667, 0.166, 0.5462], ["Ga", 0.8324, 0.5002, 0.5466], ["Ga", 0.0007, 0.8329, 0.5469], ["Ga", 0.0004, 0.3339, 0.5468], ["N", 0.0, 0.5, 0.5327], ["N", 0.1667, 0.8333, 0.5327], ["N", 0.0, 0.0, 0.5327], ["N", 0.1667, 0.3333, 0.5327], ["N", 0.3333, 0.6667, 0.5327], ["N", 0.3333, 0.1667, 0.5327], ["N", 0.5, 0.5, 0.5327], ["N", 0.6667, 0.8333, 0.5327], ["N", 0.5, 0.0, 0.5327], ["N", 0.6667, 0.3333, 0.5327], ["N", 0.8333, 0.6667, 0.5327], ["N", 0.8333, 0.1667, 0.5327], ["Ga", 0.0, 0.5, 0.4907], ["Ga", 0.1667, 0.8333, 0.4907], ["Ga", 0.0, 0.0, 0.4907], ["Ga", 0.1667, 0.3333, 0.4907], ["Ga", 0.3333, 0.6667, 0.4907], ["Ga", 0.3333, 0.1667, 0.4907], ["Ga", 0.5, 0.5, 0.4907], ["Ga", 0.6667, 0.8333, 0.4907], ["Ga", 0.5, 0.0, 0.4907], ["Ga", 0.6667, 0.3333, 0.4907], ["Ga", 0.8333, 0.6667, 0.4907], ["Ga", 0.8333, 0.1667, 0.4907], ["N", 0.1667, 0.6667, 0.4769], ["N", 0.3333, 1.0, 0.4769], ["N", 0.1667, 0.1667, 0.4769], ["N", 0.3333, 0.5, 0.4769], ["N", 0.5, 0.8333, 0.4769], ["N", 0.5, 0.3333, 0.4769], ["N", 0.6667, 0.6667, 0.4769], ["N", 0.8333, 1.0, 0.4769], ["N", 0.6667, 0.1667, 0.4769], ["N", 0.8333, 0.5, 0.4769], ["N", 0.0, 0.8333, 0.4769], ["N", 1.0, 0.3333, 0.4769], ["Ga", 0.1667, 0.6667, 0.4349], ["Ga", 0.3333, 1.0, 0.4349], ["Ga", 0.1667, 0.1667, 0.4349], ["Ga", 0.3333, 0.5, 0.4349], ["Ga", 0.5, 0.8333, 0.4349], ["Ga", 0.5, 0.3333, 0.4349], ["Ga", 0.6667, 0.6667, 0.4349], ["Ga", 0.8333, 1.0, 0.4349], ["Ga", 0.6667, 0.1667, 0.4349], ["Ga", 0.8333, 0.5, 0.4349], ["Ga", 0.0, 0.8333, 0.4349], ["Ga", 1.0, 0.3333, 0.4349], ["N", 0.0, 0.5, 0.4212], ["N", 0.1667, 0.8333, 0.4212], ["N", 0.0, 0.0, 0.4212], ["N", 0.1667, 0.3333, 0.4212], ["N", 0.3333, 0.6667, 0.4212], ["N", 0.3333, 0.1667, 0.4212], ["N", 0.5, 0.5, 0.4212], ["N", 0.6667, 0.8333, 0.4212], ["N", 0.5, 0.0, 0.4212], ["N", 0.6667, 0.3333, 0.4212], ["N", 0.8333, 0.6667, 0.4212], ["N", 0.8333, 0.1667, 0.4212], ["Ga", 0.0, 0.5, 0.3792], ["Ga", 0.1667, 0.8333, 0.3792], ["Ga", 0.0, 0.0, 0.3792], ["Ga", 0.1667, 0.3333, 0.3792], ["Ga", 0.3333, 0.6667, 0.3792], ["Ga", 0.3333, 0.1667, 0.3792], ["Ga", 0.5, 0.5, 0.3792], ["Ga", 0.6667, 0.8333, 0.3792], ["Ga", 0.5, 0.0, 0.3792], ["Ga", 0.6667, 0.3333, 0.3792], ["Ga", 0.8333, 0.6667, 0.3792], ["Ga", 0.8333, 0.1667, 0.3792], ["N", 0.1667, 0.6667, 0.3655], ["N", 0.3333, 1.0, 0.3655], ["N", 0.1667, 0.1667, 0.3655], ["N", 0.3333, 0.5, 0.3655], ["N", 0.5, 0.8333, 0.3655], ["N", 0.5, 0.3333, 0.3655], ["N", 0.6667, 0.6667, 0.3655], ["N", 0.8333, 1.0, 0.3655], ["N", 0.6667, 0.1667, 0.3655], ["N", 0.8333, 0.5, 0.3655], ["N", 0.0, 0.8333, 0.3655], ["N", 1.0, 0.3333, 0.3655], ["H", 0.3333, 1.0, 0.3436], ["H", 0.1667, 0.1667, 0.3436], ["H", 0.3333, 0.5, 0.3436], ["H", 0.5, 0.8333, 0.3436], ["H", 0.6667, 0.6667, 0.3436], ["H", 0.6667, 0.1667, 0.3436], ["H", 0.8333, 0.5, 0.3436], ["H", 0.0, 0.8333, 0.3436], ["H", 1.0, 0.3333, 0.3436], ["Ga", 0.9977, 0.4912, 0.9978], ["Ga", 0.163, 0.8254, 0.0013], ["Ga", 0.0051, 0.9973, 0.0009], ["Ga", 0.166, 0.3272, 0.9984], ["Ga", 0.33, 0.664, 0.9985], ["Ga", 0.3408, 0.1671, 0.9992], ["Ga", 0.5, 0.4997, 0.9996], ["Ga", 0.6645, 0.8363, 0.9989], ["Ga", 0.4968, 0.9994, 0.0088], ["Ga", 0.665, 0.3331, 0.0074], ["Ga", 0.8307, 0.6694, 0.002], ["Ga", 0.8372, 0.1625, 0.9952], ["N", 0.1618, 0.6582, 0.0134], ["N", 0.3286, 0.9953, 0.0154], ["N", 0.1734, 0.1663, 0.0138], ["N", 0.3316, 0.4981, 0.0125], ["N", 0.4961, 0.8313, 0.0143], ["N", 0.5, 0.3342, 0.0152], ["N", 0.6627, 0.6687, 0.0141], ["N", 0.8348, 0.9983, 0.0128], ["N", 0.6693, 0.166, 0.0129], ["N", 0.8341, 0.4994, 0.0133], ["N", 0.0006, 0.8305, 0.0152], ["N", 0.9979, 0.3275, 0.0128], ["Ga", 0.1662, 0.665, 0.0553], ["Ga", 0.3304, 0.9996, 0.0571], ["Ga", 0.1674, 0.1673, 0.0554], ["Ga", 0.3324, 0.4992, 0.0549], ["Ga", 0.4994, 0.8302, 0.0566], ["Ga", 0.498, 0.3336, 0.0569], ["Ga", 0.6657, 0.667, 0.0557], ["Ga", 0.8337, 0.9999, 0.0549], ["Ga", 0.6698, 0.1671, 0.057], ["Ga", 0.8363, 0.5022, 0.0563], ["Ga", 0.0004, 0.8338, 0.0564], ["Ga", 0.0002, 0.3325, 0.0546], ["N", 0.0, 0.5, 0.0695], ["N", 0.1667, 0.8333, 0.0695], ["N", 0.0, 0.0, 0.0695], ["N", 0.1667, 0.3333, 0.0695], ["N", 0.3333, 0.6667, 0.0695], ["N", 0.3333, 0.1667, 0.0695], ["N", 0.5, 0.5, 0.0695], ["N", 0.6667, 0.8333, 0.0695], ["N", 0.5, 0.0, 0.0695], ["N", 0.6667, 0.3333, 0.0695], ["N", 0.8333, 0.6667, 0.0695], ["N", 0.8333, 0.1667, 0.0695], ["Ga", 0.0, 0.5, 0.1115], ["Ga", 0.1667, 0.8333, 0.1115], ["Ga", 0.0, 0.0, 0.1115], ["Ga", 0.1667, 0.3333, 0.1115], ["Ga", 0.3333, 0.6667, 0.1115], ["Ga", 0.3333, 0.1667, 0.1115], ["Ga", 0.5, 0.5, 0.1115], ["Ga", 0.6667, 0.8333, 0.1115], ["Ga", 0.5, 0.0, 0.1115], ["Ga", 0.6667, 0.3333, 0.1115], ["Ga", 0.8333, 0.6667, 0.1115], ["Ga", 0.8333, 0.1667, 0.1115], ["N", 0.1667, 0.6667, 0.1252], ["N", 0.3333, 1.0, 0.1252], ["N", 0.1667, 0.1667, 0.1252], ["N", 0.3333, 0.5, 0.1252], ["N", 0.5, 0.8333, 0.1252], ["N", 0.5, 0.3333, 0.1252], ["N", 0.6667, 0.6667, 0.1252], ["N", 0.8333, 1.0, 0.1252], ["N", 0.6667, 0.1667, 0.1252], ["N", 0.8333, 0.5, 0.1252], ["N", 0.0, 0.8333, 0.1252], ["N", 1.0, 0.3333, 0.1252], ["Ga", 0.1667, 0.6667, 0.1672], ["Ga", 0.3333, 1.0, 0.1672], ["Ga", 0.1667, 0.1667, 0.1672], ["Ga", 0.3333, 0.5, 0.1672], ["Ga", 0.5, 0.8333, 0.1672], ["Ga", 0.5, 0.3333, 0.1672], ["Ga", 0.6667, 0.6667, 0.1672], ["Ga", 0.8333, 1.0, 0.1672], ["Ga", 0.6667, 0.1667, 0.1672], ["Ga", 0.8333, 0.5, 0.1672], ["Ga", 0.0, 0.8333, 0.1672], ["Ga", 1.0, 0.3333, 0.1672], ["N", 0.0, 0.5, 0.1809], ["N", 0.1667, 0.8333, 0.1809], ["N", 0.0, 0.0, 0.1809], ["N", 0.1667, 0.3333, 0.1809], ["N", 0.3333, 0.6667, 0.1809], ["N", 0.3333, 0.1667, 0.1809], ["N", 0.5, 0.5, 0.1809], ["N", 0.6667, 0.8333, 0.1809], ["N", 0.5, 0.0, 0.1809], ["N", 0.6667, 0.3333, 0.1809], ["N", 0.8333, 0.6667, 0.1809], ["N", 0.8333, 0.1667, 0.1809], ["Ga", 0.0, 0.5, 0.223], ["Ga", 0.1667, 0.8333, 0.223], ["Ga", 0.0, 0.0, 0.223], ["Ga", 0.1667, 0.3333, 0.223], ["Ga", 0.3333, 0.6667, 0.223], ["Ga", 0.3333, 0.1667, 0.223], ["Ga", 0.5, 0.5, 0.223], ["Ga", 0.6667, 0.8333, 0.223], ["Ga", 0.5, 0.0, 0.223], ["Ga", 0.6667, 0.3333, 0.223], ["Ga", 0.8333, 0.6667, 0.223], ["Ga", 0.8333, 0.1667, 0.223], ["N", 0.1667, 0.6667, 0.2367], ["N", 0.3333, 1.0, 0.2367], ["N", 0.1667, 0.1667, 0.2367], ["N", 0.3333, 0.5, 0.2367], ["N", 0.5, 0.8333, 0.2367], ["N", 0.5, 0.3333, 0.2367], ["N", 0.6667, 0.6667, 0.2367], ["N", 0.8333, 1.0, 0.2367], ["N", 0.6667, 0.1667, 0.2367], ["N", 0.8333, 0.5, 0.2367], ["N", 0.0, 0.8333, 0.2367], ["N", 1.0, 0.3333, 0.2367], ["H", 0.3333, 1.0, 0.2586], ["H", 0.1667, 0.1667, 0.2586], ["H", 0.3333, 0.5, 0.2586], ["H", 0.5, 0.8333, 0.2586], ["H", 0.6667, 0.6667, 0.2586], ["H", 0.6667, 0.1667, 0.2586], ["H", 0.8333, 0.5, 0.2586], ["H", 0.0, 0.8333, 0.2586], ["H", 1.0, 0.3333, 0.2586], ["O", 0.0904, 0.8957, 0.7911], ["La", 0.8109, 0.2854, 0.9204], ["La", 0.5078, 0.1119, 0.8667], ["N", 0.8359, 0.1527, 0.9552], ["O", 0.2128, 0.6404, 0.6893], ["O", 0.6889, 0.8766, 0.6376], ["O", 0.2937, 0.2702, 0.6918], ["O", 0.2947, 0.8287, 0.7943], ["Zr", 0.2956, 0.996, 0.8101], ["Zr", 0.2231, 0.0126, 0.9414], ["N", 0.2828, 0.4528, 0.8469], ["O", 0.2682, 0.9305, 0.8507], ["N", 0.8466, 0.6733, 0.646], ["Zr", 0.3649, 0.3349, 0.8345], ["Zr", 0.1792, 0.7265, 0.8724], ["La", 0.1025, 0.0134, 0.8727], ["O", 0.2122, 0.13, 0.8229], ["La", 0.0088, 0.3826, 0.6753], ["O", 0.6593, 0.7132, 0.8834], ["O", 0.045, 0.1224, 0.7549], ["O", 0.1623, 0.3241, 0.6445], ["La", 0.0486, 0.6697, 0.7861], ["O", 0.5577, 0.552, 0.6421], ["O", 0.9788, 0.1179, 0.85], ["La", 0.607, 0.7175, 0.7337], ["O", 0.8309, 0.6856, 0.9633], ["O", 0.3229, 0.9651, 0.9095], ["O", 0.1049, 0.6176, 0.8374], ["O", 0.1623, 0.535, 0.7746], ["O", 0.9797, 0.4766, 0.958], ["La", 0.035, 0.7498, 0.6913], ["O", 0.6368, 0.0518, 0.8998], ["Zr", 0.3429, 0.8058, 0.6624], ["N", 0.8903, 0.2547, 0.8069], ["O", 0.4289, 0.7689, 0.7503], ["O", 0.8252, 0.8026, 0.7019], ["Zr", 0.2348, 0.6127, 0.7329], ["La", 0.9689, 0.6519, 0.9327], ["O", 0.3268, 0.6782, 0.9592], ["O", 0.7384, 0.2982, 0.7627], ["O", 0.7301, 0.4988, 0.9105], ["O", 0.5615, 0.5204, 0.8389], ["La", 0.3768, 0.4994, 0.6733], ["La", 0.4475, 0.3365, 0.9219], ["O", 0.1913, 0.1455, 0.9151], ["La", 0.0204, 0.3531, 0.8506], ["O", 0.783, 0.5095, 0.8093], ["La", 0.9476, 0.2871, 0.7582], ["La", 0.7881, 0.6084, 0.8616], ["O", 0.977, 0.9783, 0.6415], ["O", 0.3482, 0.7167, 0.8929], ["O", 0.06, 0.5494, 0.8972], ["Zr", 0.9398, 0.0066, 0.7194], ["Zr", 0.6967, 0.3866, 0.7251], ["O", 0.2936, 0.1467, 0.641], ["La", 0.6946, 0.0398, 0.6729], ["La", 0.3093, 0.2908, 0.7405], ["N", 0.5098, 0.1366, 0.8143], ["Zr", 0.9911, 0.1267, 0.9353], ["O", 0.4961, 0.9873, 0.642], ["La", 0.4502, 0.1715, 0.6773], ["La", 0.9769, 0.0115, 0.8044], ["O", 0.628, 0.8388, 0.9604], ["La", 0.665, 0.6879, 0.9341], ["Zr", 0.4516, 0.6188, 0.8687], ["O", 0.4605, 0.2014, 0.7334], ["O", 0.0414, 0.0035, 0.962], ["O", 0.1138, 0.7062, 0.7378], ["O", 0.3841, 0.5203, 0.7269], ["O", 0.4261, 0.9414, 0.6974], ["O", 0.4185, 0.3861, 0.7907], ["O", 0.1041, 0.4047, 0.7221], ["O", 0.7503, 0.9856, 0.7337], ["O", 0.5968, 0.4147, 0.6904], ["La", 0.5293, 0.0317, 0.7415], ["O", 0.9978, 0.2735, 0.905], ["O", 0.6277, 0.295, 0.6403], ["Zr", 0.6205, 0.5348, 0.7927], ["O", 0.5559, 0.7328, 0.6858], ["O", 0.4079, 0.2554, 0.8707], ["O", 0.8412, 0.1941, 0.6424], ["O", 0.6673, 0.5275, 0.7509], ["Zr", 0.7269, 0.2915, 0.8101], ["Zr", 0.7644, 0.4735, 0.6603], ["N", 0.3931, 0.1557, 0.9609], ["O", 0.1563, 0.3096, 0.959], ["O", 0.8972, 0.9644, 0.9061], ["O", 0.1663, 0.8253, 0.9616], ["O", 0.9537, 0.4916, 0.6415], ["N", 0.869, 0.4953, 0.6992], ["O", 0.1034, 0.9967, 0.6992], ["O", 0.8828, 0.8414, 0.8421], ["O", 0.1879, 0.8258, 0.6461], ["O", 0.5138, 0.7884, 0.8434], ["La", 0.755, 0.9451, 0.8678], ["O", 0.5141, 0.4881, 0.961], ["Zr", 0.7209, 0.7484, 0.6605], ["Zr", 0.1274, 0.1326, 0.6634], ["La", 0.4635, 0.8861, 0.9321], ["O", 0.676, 0.198, 0.705], ["O", 0.0297, 0.773, 0.8866], ["O", 0.9615, 0.1399, 0.6899], ["O", 0.7489, 0.302, 0.8553], ["La", 0.3876, 0.6862, 0.8002], ["La", 0.2034, 0.4939, 0.9276], ["O", 0.4171, 0.5188, 0.9084], ["O", 0.3474, 0.6562, 0.6395], ["O", 0.6164, 0.7076, 0.7869]]}, "structure_after_r2scan": {"lattice_angstrom": [[9.567, 5.524, 0.0], [-9.567, 5.524, 0.0], [0.0, 0.0, 46.596]], "sites_fractional": [["Ga", 0.9941, 0.4998, 0.6025], ["Ga", 0.1683, 0.8336, 0.6048], ["Ga", 0.9957, 0.9965, 0.6015], ["Ga", 0.1657, 0.333, 0.6032], ["Ga", 0.3341, 0.6639, 0.6], ["Ga", 0.3287, 0.1652, 0.6017], ["Ga", 0.5093, 0.5086, 0.6025], ["Ga", 0.6698, 0.8416, 0.5986], ["Ga", 0.5017, 0.9998, 0.6021], ["Ga", 0.6589, 0.3249, 0.6007], ["Ga", 0.8379, 0.6698, 0.6039], ["Ga", 0.8358, 0.171, 0.6034], ["N", 0.1648, 0.6663, 0.5892], ["N", 0.3334, 0.9995, 0.5892], ["N", 0.1629, 0.1664, 0.5884], ["N", 0.3354, 0.4965, 0.5888], ["N", 0.4986, 0.8335, 0.5871], ["N", 0.4958, 0.3344, 0.5886], ["N", 0.6736, 0.6737, 0.5878], ["N", 0.8374, 0.0079, 0.5871], ["N", 0.6669, 0.1638, 0.5878], ["N", 0.8266, 0.4979, 0.5884], ["N", 0.0043, 0.8328, 0.589], ["N", 0.0025, 0.3374, 0.5889], ["Ga", 0.1657, 0.6669, 0.547], ["Ga", 0.3329, 0.9993, 0.5471], ["Ga", 0.1659, 0.1669, 0.5467], ["Ga", 0.3335, 0.4986, 0.5467], ["Ga", 0.4998, 0.8339, 0.5458], ["Ga", 0.4991, 0.3336, 0.5467], ["Ga", 0.6682, 0.6672, 0.5463], ["Ga", 0.8348, 0.0023, 0.546], ["Ga", 0.6671, 0.1659, 0.5464], ["Ga", 0.8324, 0.5002, 0.5467], ["Ga", 0.0007, 0.8328, 0.547], ["Ga", 0.0004, 0.3338, 0.547], ["N", 0.0, 0.5, 0.5327], ["N", 0.1667, 0.8333, 0.5327], ["N", 0.0, 0.0, 0.5327], ["N", 0.1667, 0.3333, 0.5327], ["N", 0.3333, 0.6667, 0.5327], ["N", 0.3333, 0.1667, 0.5327], ["N", 0.5, 0.5, 0.5327], ["N", 0.6667, 0.8333, 0.5327], ["N", 0.5, 0.0, 0.5327], ["N", 0.6667, 0.3333, 0.5327], ["N", 0.8333, 0.6667, 0.5327], ["N", 0.8333, 0.1667, 0.5327], ["Ga", 0.0, 0.5, 0.4907], ["Ga", 0.1667, 0.8333, 0.4907], ["Ga", 0.0, 0.0, 0.4907], ["Ga", 0.1667, 0.3333, 0.4907], ["Ga", 0.3333, 0.6667, 0.4907], ["Ga", 0.3333, 0.1667, 0.4907], ["Ga", 0.5, 0.5, 0.4907], ["Ga", 0.6667, 0.8333, 0.4907], ["Ga", 0.5, 0.0, 0.4907], ["Ga", 0.6667, 0.3333, 0.4907], ["Ga", 0.8333, 0.6667, 0.4907], ["Ga", 0.8333, 0.1667, 0.4907], ["N", 0.1667, 0.6667, 0.4769], ["N", 0.3333, 1.0, 0.4769], ["N", 0.1667, 0.1667, 0.4769], ["N", 0.3333, 0.5, 0.4769], ["N", 0.5, 0.8333, 0.4769], ["N", 0.5, 0.3333, 0.4769], ["N", 0.6667, 0.6667, 0.4769], ["N", 0.8333, 1.0, 0.4769], ["N", 0.6667, 0.1667, 0.4769], ["N", 0.8333, 0.5, 0.4769], ["N", 0.0, 0.8333, 0.4769], ["N", 1.0, 0.3333, 0.4769], ["Ga", 0.1667, 0.6667, 0.4349], ["Ga", 0.3333, 1.0, 0.4349], ["Ga", 0.1667, 0.1667, 0.4349], ["Ga", 0.3333, 0.5, 0.4349], ["Ga", 0.5, 0.8333, 0.4349], ["Ga", 0.5, 0.3333, 0.4349], ["Ga", 0.6667, 0.6667, 0.4349], ["Ga", 0.8333, 1.0, 0.4349], ["Ga", 0.6667, 0.1667, 0.4349], ["Ga", 0.8333, 0.5, 0.4349], ["Ga", 0.0, 0.8333, 0.4349], ["Ga", 1.0, 0.3333, 0.4349], ["N", 0.0, 0.5, 0.4212], ["N", 0.1667, 0.8333, 0.4212], ["N", 0.0, 0.0, 0.4212], ["N", 0.1667, 0.3333, 0.4212], ["N", 0.3333, 0.6667, 0.4212], ["N", 0.3333, 0.1667, 0.4212], ["N", 0.5, 0.5, 0.4212], ["N", 0.6667, 0.8333, 0.4212], ["N", 0.5, 0.0, 0.4212], ["N", 0.6667, 0.3333, 0.4212], ["N", 0.8333, 0.6667, 0.4212], ["N", 0.8333, 0.1667, 0.4212], ["Ga", 0.0, 0.5, 0.3792], ["Ga", 0.1667, 0.8333, 0.3792], ["Ga", 0.0, 0.0, 0.3792], ["Ga", 0.1667, 0.3333, 0.3792], ["Ga", 0.3333, 0.6667, 0.3792], ["Ga", 0.3333, 0.1667, 0.3792], ["Ga", 0.5, 0.5, 0.3792], ["Ga", 0.6667, 0.8333, 0.3792], ["Ga", 0.5, 0.0, 0.3792], ["Ga", 0.6667, 0.3333, 0.3792], ["Ga", 0.8333, 0.6667, 0.3792], ["Ga", 0.8333, 0.1667, 0.3792], ["N", 0.1667, 0.6667, 0.3655], ["N", 0.3333, 1.0, 0.3655], ["N", 0.1667, 0.1667, 0.3655], ["N", 0.3333, 0.5, 0.3655], ["N", 0.5, 0.8333, 0.3655], ["N", 0.5, 0.3333, 0.3655], ["N", 0.6667, 0.6667, 0.3655], ["N", 0.8333, 1.0, 0.3655], ["N", 0.6667, 0.1667, 0.3655], ["N", 0.8333, 0.5, 0.3655], ["N", 0.0, 0.8333, 0.3655], ["N", 1.0, 0.3333, 0.3655], ["H", 0.3333, 1.0, 0.3436], ["H", 0.1667, 0.1667, 0.3436], ["H", 0.3333, 0.5, 0.3436], ["H", 0.5, 0.8333, 0.3436], ["H", 0.6667, 0.6667, 0.3436], ["H", 0.6667, 0.1667, 0.3436], ["H", 0.8333, 0.5, 0.3436], ["H", 0.0, 0.8333, 0.3436], ["H", 1.0, 0.3333, 0.3436], ["Ga", 0.9987, 0.4927, 0.9974], ["Ga", 0.1628, 0.8259, 0.001], ["Ga", 0.0056, 0.9983, 0.0007], ["Ga", 0.1672, 0.329, 0.998], ["Ga", 0.3307, 0.6654, 0.9982], ["Ga", 0.3415, 0.1681, 0.9988], ["Ga", 0.501, 0.5006, 0.9993], ["Ga", 0.6647, 0.8377, 0.9985], ["Ga", 0.4973, 0.0011, 0.0079], ["Ga", 0.6649, 0.334, 0.0066], ["Ga", 0.8316, 0.671, 0.0013], ["Ga", 0.8395, 0.1644, 0.9948], ["N", 0.1626, 0.6595, 0.0134], ["N", 0.3287, 0.9959, 0.0152], ["N", 0.1739, 0.1677, 0.0137], ["N", 0.3329, 0.4996, 0.0124], ["N", 0.4967, 0.8329, 0.0142], ["N", 0.5003, 0.3348, 0.0152], ["N", 0.6638, 0.67, 0.0139], ["N", 0.8357, 0.9994, 0.0127], ["N", 0.6703, 0.1672, 0.0129], ["N", 0.8344, 0.5005, 0.0131], ["N", 0.0011, 0.8316, 0.0152], ["N", 0.9997, 0.3296, 0.0127], ["Ga", 0.1661, 0.6651, 0.0551], ["Ga", 0.3304, 0.9995, 0.0568], ["Ga", 0.1675, 0.1676, 0.0551], ["Ga", 0.3324, 0.4993, 0.0546], ["Ga", 0.4994, 0.8305, 0.0562], ["Ga", 0.498, 0.3337, 0.0566], ["Ga", 0.6658, 0.6672, 0.0553], ["Ga", 0.8338, 1.0, 0.0546], ["Ga", 0.6698, 0.1672, 0.0566], ["Ga", 0.8362, 0.5023, 0.0559], ["Ga", 0.0003, 0.8339, 0.0562], ["Ga", 0.0004, 0.3328, 0.0544], ["N", 0.0, 0.5, 0.0695], ["N", 0.1667, 0.8333, 0.0695], ["N", 0.0, 0.0, 0.0695], ["N", 0.1667, 0.3333, 0.0695], ["N", 0.3333, 0.6667, 0.0695], ["N", 0.3333, 0.1667, 0.0695], ["N", 0.5, 0.5, 0.0695], ["N", 0.6667, 0.8333, 0.0695], ["N", 0.5, 0.0, 0.0695], ["N", 0.6667, 0.3333, 0.0695], ["N", 0.8333, 0.6667, 0.0695], ["N", 0.8333, 0.1667, 0.0695], ["Ga", 0.0, 0.5, 0.1115], ["Ga", 0.1667, 0.8333, 0.1115], ["Ga", 0.0, 0.0, 0.1115], ["Ga", 0.1667, 0.3333, 0.1115], ["Ga", 0.3333, 0.6667, 0.1115], ["Ga", 0.3333, 0.1667, 0.1115], ["Ga", 0.5, 0.5, 0.1115], ["Ga", 0.6667, 0.8333, 0.1115], ["Ga", 0.5, 0.0, 0.1115], ["Ga", 0.6667, 0.3333, 0.1115], ["Ga", 0.8333, 0.6667, 0.1115], ["Ga", 0.8333, 0.1667, 0.1115], ["N", 0.1667, 0.6667, 0.1252], ["N", 0.3333, 1.0, 0.1252], ["N", 0.1667, 0.1667, 0.1252], ["N", 0.3333, 0.5, 0.1252], ["N", 0.5, 0.8333, 0.1252], ["N", 0.5, 0.3333, 0.1252], ["N", 0.6667, 0.6667, 0.1252], ["N", 0.8333, 1.0, 0.1252], ["N", 0.6667, 0.1667, 0.1252], ["N", 0.8333, 0.5, 0.1252], ["N", 0.0, 0.8333, 0.1252], ["N", 1.0, 0.3333, 0.1252], ["Ga", 0.1667, 0.6667, 0.1672], ["Ga", 0.3333, 1.0, 0.1672], ["Ga", 0.1667, 0.1667, 0.1672], ["Ga", 0.3333, 0.5, 0.1672], ["Ga", 0.5, 0.8333, 0.1672], ["Ga", 0.5, 0.3333, 0.1672], ["Ga", 0.6667, 0.6667, 0.1672], ["Ga", 0.8333, 1.0, 0.1672], ["Ga", 0.6667, 0.1667, 0.1672], ["Ga", 0.8333, 0.5, 0.1672], ["Ga", 0.0, 0.8333, 0.1672], ["Ga", 1.0, 0.3333, 0.1672], ["N", 0.0, 0.5, 0.1809], ["N", 0.1667, 0.8333, 0.1809], ["N", 0.0, 0.0, 0.1809], ["N", 0.1667, 0.3333, 0.1809], ["N", 0.3333, 0.6667, 0.1809], ["N", 0.3333, 0.1667, 0.1809], ["N", 0.5, 0.5, 0.1809], ["N", 0.6667, 0.8333, 0.1809], ["N", 0.5, 0.0, 0.1809], ["N", 0.6667, 0.3333, 0.1809], ["N", 0.8333, 0.6667, 0.1809], ["N", 0.8333, 0.1667, 0.1809], ["Ga", 0.0, 0.5, 0.223], ["Ga", 0.1667, 0.8333, 0.223], ["Ga", 0.0, 0.0, 0.223], ["Ga", 0.1667, 0.3333, 0.223], ["Ga", 0.3333, 0.6667, 0.223], ["Ga", 0.3333, 0.1667, 0.223], ["Ga", 0.5, 0.5, 0.223], ["Ga", 0.6667, 0.8333, 0.223], ["Ga", 0.5, 0.0, 0.223], ["Ga", 0.6667, 0.3333, 0.223], ["Ga", 0.8333, 0.6667, 0.223], ["Ga", 0.8333, 0.1667, 0.223], ["N", 0.1667, 0.6667, 0.2367], ["N", 0.3333, 1.0, 0.2367], ["N", 0.1667, 0.1667, 0.2367], ["N", 0.3333, 0.5, 0.2367], ["N", 0.5, 0.8333, 0.2367], ["N", 0.5, 0.3333, 0.2367], ["N", 0.6667, 0.6667, 0.2367], ["N", 0.8333, 1.0, 0.2367], ["N", 0.6667, 0.1667, 0.2367], ["N", 0.8333, 0.5, 0.2367], ["N", 0.0, 0.8333, 0.2367], ["N", 1.0, 0.3333, 0.2367], ["H", 0.3333, 1.0, 0.2586], ["H", 0.1667, 0.1667, 0.2586], ["H", 0.3333, 0.5, 0.2586], ["H", 0.5, 0.8333, 0.2586], ["H", 0.6667, 0.6667, 0.2586], ["H", 0.6667, 0.1667, 0.2586], ["H", 0.8333, 0.5, 0.2586], ["H", 0.0, 0.8333, 0.2586], ["H", 1.0, 0.3333, 0.2586], ["O", 0.0939, 0.8991, 0.7904], ["La", 0.8106, 0.2864, 0.9196], ["La", 0.5108, 0.1162, 0.8658], ["N", 0.8382, 0.1549, 0.955], ["O", 0.2148, 0.6388, 0.6892], ["O", 0.6946, 0.8747, 0.6374], ["O", 0.296, 0.2721, 0.6915], ["O", 0.3026, 0.8365, 0.7929], ["Zr", 0.2996, 0.0005, 0.8092], ["Zr", 0.2237, 0.0132, 0.9415], ["N", 0.2857, 0.46, 0.846], ["O", 0.2723, 0.932, 0.8497], ["N", 0.8421, 0.6696, 0.6453], ["Zr", 0.3672, 0.34, 0.8342], ["Zr", 0.1823, 0.7297, 0.8719], ["La", 0.1091, 0.0176, 0.8724], ["O", 0.2175, 0.1349, 0.8221], ["La", 0.0045, 0.379, 0.676], ["O", 0.6615, 0.7179, 0.8834], ["O", 0.0451, 0.124, 0.7548], ["O", 0.162, 0.3247, 0.6442], ["La", 0.0518, 0.6723, 0.7865], ["O", 0.5512, 0.5527, 0.6416], ["O", 0.9848, 0.1224, 0.8499], ["La", 0.6084, 0.7202, 0.7338], ["O", 0.8354, 0.6911, 0.9628], ["O", 0.318, 0.9638, 0.9091], ["O", 0.1106, 0.6231, 0.8365], ["O", 0.163, 0.5356, 0.7744], ["O", 0.9823, 0.4797, 0.9578], ["La", 0.0391, 0.7511, 0.6927], ["O", 0.6356, 0.0539, 0.8994], ["Zr", 0.3425, 0.8065, 0.6627], ["N", 0.8915, 0.2577, 0.8068], ["O", 0.4289, 0.7702, 0.7497], ["O", 0.8251, 0.802, 0.7017], ["Zr", 0.2356, 0.6115, 0.7331], ["La", 0.969, 0.6515, 0.9316], ["O", 0.3262, 0.6785, 0.9591], ["O", 0.7408, 0.3031, 0.7626], ["O", 0.7341, 0.5028, 0.91], ["O", 0.5635, 0.5236, 0.839], ["La", 0.3727, 0.5021, 0.6737], ["La", 0.4459, 0.3373, 0.9215], ["O", 0.1936, 0.1479, 0.9155], ["La", 0.0225, 0.3568, 0.8502], ["O", 0.7881, 0.5165, 0.8091], ["La", 0.9483, 0.2875, 0.7584], ["La", 0.792, 0.6129, 0.8609], ["O", 0.9844, 0.9822, 0.6408], ["O", 0.3495, 0.7198, 0.8925], ["O", 0.0605, 0.5492, 0.896], ["Zr", 0.9404, 0.0058, 0.7195], ["Zr", 0.6969, 0.3884, 0.7252], ["O", 0.2943, 0.1466, 0.6408], ["La", 0.6946, 0.0357, 0.674], ["La", 0.3108, 0.2938, 0.7407], ["N", 0.5149, 0.1415, 0.8134], ["Zr", 0.9923, 0.1281, 0.935], ["O", 0.4978, 0.9851, 0.6419], ["La", 0.4526, 0.1742, 0.6775], ["La", 0.9809, 0.0161, 0.8047], ["O", 0.6273, 0.8393, 0.9602], ["La", 0.6666, 0.6892, 0.9338], ["Zr", 0.4548, 0.6226, 0.8685], ["O", 0.463, 0.2044, 0.7333], ["O", 0.043, 0.0066, 0.9621], ["O", 0.1137, 0.7049, 0.7377], ["O", 0.3844, 0.523, 0.7265], ["O", 0.4214, 0.9441, 0.6974], ["O", 0.42, 0.3925, 0.7905], ["O", 0.1064, 0.4033, 0.722], ["O", 0.7499, 0.9869, 0.7322], ["O", 0.6006, 0.4182, 0.6899], ["La", 0.5276, 0.0313, 0.7419], ["O", 0.9962, 0.2721, 0.9046], ["O", 0.6286, 0.2973, 0.6398], ["Zr", 0.6238, 0.5393, 0.7924], ["O", 0.5552, 0.7383, 0.6855], ["O", 0.4062, 0.2555, 0.8705], ["O", 0.8388, 0.1909, 0.6425], ["O", 0.6674, 0.5302, 0.7506], ["Zr", 0.7299, 0.2964, 0.81], ["Zr", 0.7678, 0.4732, 0.6604], ["N", 0.3954, 0.1558, 0.9608], ["O", 0.1593, 0.3126, 0.9587], ["O", 0.9005, 0.9663, 0.9063], ["O", 0.1647, 0.8258, 0.9614], ["O", 0.9551, 0.4905, 0.6411], ["N", 0.8714, 0.496, 0.6993], ["O", 0.1041, 0.9978, 0.699], ["O", 0.8836, 0.8442, 0.8416], ["O", 0.188, 0.8246, 0.6456], ["O", 0.5151, 0.7917, 0.8435], ["La", 0.7597, 0.9499, 0.8675], ["O", 0.5183, 0.4881, 0.961], ["Zr", 0.7171, 0.7435, 0.6609], ["Zr", 0.1295, 0.1333, 0.6638], ["La", 0.4631, 0.8865, 0.9313], ["O", 0.6767, 0.1998, 0.7044], ["O", 0.0315, 0.7741, 0.8857], ["O", 0.9606, 0.1369, 0.6895], ["O", 0.7517, 0.3073, 0.8551], ["La", 0.3885, 0.6872, 0.8002], ["La", 0.2032, 0.4964, 0.9271], ["O", 0.4186, 0.5217, 0.9083], ["O", 0.3483, 0.6596, 0.639], ["O", 0.6204, 0.712, 0.7865]]}, "definitions": "The barrier for holes is the channel's valence edge less the insulator's, and that for electrons is the insulator's conduction edge less the channel's. By our own rule, the glass's valence edge passes over one filled level for every 20 anions, which in oxides usually puts it 0.2 to 0.7 eV under the highest, and with nitrogen can put it further. Its conduction edge passes over up to as many empty levels that are spread over fewer than ten atoms.", "run_times": ["r²SCAN and HSE06 on the channel's crystal (4 atoms): 11 s on 16 vCPUs (Intel Xeon).", "melt, quench and vibrations of the glass with PET-MAD, 6 runs (97 atoms): 1,622 to 1,742 s each on 4 vCPUs (AMD EPYC).", "r²SCAN relaxation of the glass in the DFT code, 6 runs (97 atoms): 232 to 1,474 s each on 16 vCPUs (AMD EPYC, Intel Xeon).", "levels of the glass in the DFT code, once with HSE06 and twice with dielectric-dependent PBE0, 6 runs (97 atoms): 273 to 1,194 s each on 16 vCPUs (AMD EPYC, Intel Xeon).", "melt and quench of the insulator on the channel with PET-MAD, 10 runs (276 atoms): 1,231 to 2,625 s each on 16 vCPUs (AMD EPYC).", "r²SCAN relaxation of the stack in the DFT code, 10 runs (366 atoms): 362 to 1,132 s each on 16 vCPUs (AMD EPYC, Intel Xeon)."]}